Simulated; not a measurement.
{"formula": "Li3LuS3", "space_group": "R-3", "property": "relaxed structure and formation energy", "method": {"name": "r²SCAN", "program": "dft", "known_error": "On compounds other than oxides and halides in our tests, it missed measured formation enthalpies by 0.06 eV per atom and volumes by 1.6% on average. Its competing phases and elements may have used any of our builds. Put on one zero, their energies agreed within 0.13 meV per atom in nine of ten, but about one magnetic run in fifty ended in another state."}, "notes": ["A learned potential took the relaxation's first steps, and DFT finished it. No distortion of lower symmetry was looked for, except any that an order of spins or orbitals brings, so the crystal may be unstable against one.", "The hull is built from a list of measured and predicted phases of these elements, in the same method. Most of those were relaxed by a learned potential and then loosely by DFT, which in a few left the potential's cell as it was.", "The formation energy is relative to bcc Li, hcp Lu (ferromagnetic in r²SCAN, unlike the real metal; the moments lower that metal by about 25 meV per Lu atom) and orthorhombic S₈.", "Our list of phases has no other structure of this formula, so none was compared.", "The gap in r²SCAN is typically 20 to 30% too narrow, by our tests."], "structure": {"cell": {"a": 6.893, "c": 19.003}, "sites": [["Li", "18f", 0.0103, 0.3025, 0.1206], ["Lu", "6c", 0, 0, 0.3337], ["S", "18f", 0.0045, 0.3679, 0.9178]], "relaxed_in": "r²SCAN", "before_relaxation": {"source": "a guess, made by putting other elements into a known structure and scaling its cell", "space_group": "R-3", "cell": {"a": 6.775, "c": 18.996}, "sites": [["Li", "18f", 0.0101, 0.3083, 0.1236], ["Lu", "6c", 0, 0, 0.3335], ["S", "18f", 0.0038, 0.3626, 0.9132]]}}, "values": {"formation_energy_eV_per_atom": -1.814, "energy_above_hull_meV_per_atom": 29, "cohesive_energy_eV_per_atom": 4.37, "band_gap_eV": 3.52, "gap_is_direct": false, "least_direct_gap_eV": 3.91, "density_g_per_cm3": 3.72, "volume_Å3_per_atom": 18.62, "magnetic_order": "none", "dimensions_of_bonding": 3, "is_polar": false, "nearest_neighbours_Å": {"Li–S": 2.4, "Lu–S": 2.68}, "neighbours": {"Li": "4 S at 2.40 to 2.49 Å [LiS₄, with angles of 100 to 128°]", "Lu": "6 S (3 at 2.68 and 3 at 2.71 Å) [LuS₆ octahedron, angles 85 to 96°]", "S": "4 Li at 2.40 to 2.49 Å and 2 Lu at 2.68 and 2.71 Å"}, "shortest_distances_of_other_pairs_Å": {"Li–Li": 2.82, "Li–Lu": 3.3, "Lu–Lu": 3.98}, "lowest_mixture_of_other_formulas": [{"formula": "LiLuS2", "space_group": "R-3m", "share_of_atoms": 0.571, "formation_energy_eV_per_atom": -2.093, "structure_is_by_analogy": true}, {"formula": "Li2S", "space_group": "Fm-3m", "share_of_atoms": 0.429, "formation_energy_eV_per_atom": -1.511, "structure_is_from": "the Materials Project"}], "energy_above_that_mixture_meV_per_atom": 29}, "notes_on_the_results": {"notes": ["Through its 4 S, Li shares edges with 3 Li and 2 Lu, and corners with 6 Li (Li–S–Li 94 to 122°) and 4 Lu. Through its 6 S, Lu shares edges with 6 Li and 3 Lu, and corners with 12 Li.", "No moments survive from a start with parallel spins.", "The band gap is indirect, from Γ to the zone-boundary point k = (0.5, 0, 0.5). The least direct gap lies at a point near k = (0.06, 0.44, 0.11). Here k is in the reciprocal axes of the conventional cell."]}, "run_times": {"relaxation_and_ground_state": ["The learned potential PET-MAD, first guess at the structure, which DFT may not use (14 atoms): 11 s on 4 vCPUs (AMD EPYC).", "r²SCAN single point, 2 runs (14 atoms): 15 s (50 k-points, spin-polarised) and 17 s (196 k-points) on 4 vCPUs (Intel Xeon).", "r²SCAN relaxation (14 atoms, 50 k-points, 5 steps): 8 s on 16 vCPUs (Intel Xeon).", "r²SCAN single point with band energies, 2 runs (14 atoms, 50 k-points): 15 s (bands at 25 k-points) and 21 s (bands at 41 k-points) on 4 vCPUs (Intel Xeon).", "Together these used 7.4 vCPU-minutes."]}}